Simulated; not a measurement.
{"formula": "Ag2BiS3", "space_group": "P-1", "property": "band gap", "method": {"name": "HSE06, without phonons or spin–orbit coupling, but for the values that name the coupling", "program": "dft", "known_error": "In our tests HSE06 closed several narrow gaps, of up to 0.3 eV, and an optical one of 0.75 eV. A zero can also be false where the real crystal has a lower symmetry."}, "notes": ["The calculation keeps the crystal's symmetry, so it could miss a gap that needs orbitals or charges to order, or atoms to pair."], "values": {"band_gap_eV": 0.0, "band_gap_with_spin_orbit_eV": 0.0}, "structure": {"cell": {"a": 6.635, "b": 6.851, "c": 6.779, "alpha": 60.54, "beta": 71.96, "gamma": 82.07}, "sites": [["Ag", "1a", 0, 0, 0], ["Ag", "1f", 0.5, 0, 0.5], ["Ag", "2i", -0.0081, 0.6558, 0.678], ["Bi", "2i", 0.4965, 0.6648, 0.1721], ["S", "2i", 0.2326, 0.0451, 0.2228], ["S", "2i", 0.2012, 0.3297, 0.6234], ["S", "2i", 0.2864, 0.6823, 0.8594]], "relaxed_in": "r²SCAN", "starting_structure": "a calculated one from the Alexandria database"}, "ground_state": {"method": "r²SCAN", "program": "dft", "energy_above_hull_meV_per_atom": 43, "band_gap_eV": 0.0, "band_gap_with_spin_orbit_eV": 0.0, "magnetic_order": "none"}, "notes_on_the_results": {"notes": ["When HSE06 is made self-consistent with spin–orbit coupling, there is still no gap."]}, "run_times": {"this_property": ["HSE06 single point with band energies (12 atoms, 4×4×4 k-mesh, bands at 11 k-points): 36 s on 16 vCPUs (AMD EPYC).", "HSE06 single point (12 atoms, 4×4×4 k-mesh): 27 s on 16 vCPUs (AMD EPYC).", "r²SCAN+SOC single point with band energies (12 atoms, 5×5×5 k-mesh, with a search for the band edges over many further k-points): 37 s on 16 vCPUs (AMD EPYC).", "HSE06+SOC single point with band energies (12 atoms, 4×4×4 k-mesh, bands at 2 k-points): 3.1 min on 32 vCPUs (AMD EPYC).", "Together these used 2.1 vCPU-hours."]}}